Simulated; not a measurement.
{"series": "Scattering at the faces of Al5Mo (space group R-3c), flat and bare", "what_changes": "the face", "about": "These values are gathered from the members' own records, and the series may have further members that aren't given here. A pair of members is compared in the methods that have both. The methods disagree on it if two put it in opposite orders, each by more than any stated margin, and it's otherwise too close to tell if one is within that margin. Signs are counted likewise. A percentage is null where the mean size is within the margin. Agreement between methods doesn't show that they're right.", "quantities": [{"quantity": "drift_lost", "methods_and_checks": ["Plane-wave PAW DFT in the DFT code gave the probabilities with which the face reflects each Bloch state at the Fermi level of a half-infinite crystal into each other one. Boltzmann's equation then gave what that costs a current along the face, with the crystal's own band velocities and one mean free path for all states. Nothing is fitted. Each face is flat, and was relaxed in r²SCAN in its smallest repeat. All methods share those structures. Faces and their endings were chosen by their geometry, and not by their energies. drift_lost is 0 for a face that keeps every electron's velocity along it, and 1 for a diffuse one, and it passes 1 where electrons are turned back. One minus it is the specularity that gives a thick film the same resistivity under Fuchs' boundary condition on this crystal's own Fermi surface. That isn't the one that the free-electron formula would fit, nor the share that keeps its wavevector. The added resistivity times the thickness is for one such face on a film that is much thicker than the mean free path, and doesn't depend on that path. Both are means over the current's directions in the face, unless one is named. A point defect's cross-section is the rise in drift_lost over the flat bare face's, times the area for each defect. The atoms are frozen. Left out are roughness on scales beyond the cell, any conduction by surface states or by a covering layer itself, collisions while an electron lingers at the face, and a thin film's own quantised bands. This method missed its lab check. The main method differed from 14 measured rises in resistivity of thin single-crystal films, of 6 elemental metals, by a factor of 1.8 on average (all too low), with a guessed roughness or cover and the other face diffuse. In the one magnet it was over fourfold too low. It differed from 12 measured effects of covering or roughening a face by a factor of 2.0 on average, and on differences between one metal's covers did hardly better than predicting none. Nearly all of those measurements are from one laboratory. No compound has a firm check. Earlier calculations of scattering at faces missed too. For adsorbates in eight small cells, a cutoff of 570 eV, a thicker slab and a denser self-consistent mesh each moved drift_lost by at most 1.5%, four times the summed k-points by at most 3% (but one bare face's by 7%), and a deeper and finer relaxation by at most 6%. Cells 1.5 times as wide moved it by at most 3% for four rough faces and by +13% for an oxidised one, and raised four lone adsorbates' cross-sections by 0 to 23%. A smearing of 0.2 eV can itself change a face's reflections. Quantum wave packets, in tight-binding models fitted to DFT, were run on wide unrelaxed films 4 to 10 nm thick, with a lifetime of 15 fs. Their rise over the bulk's resistivity was the following multiple of this model's for the same finite film: 1.07 to 1.4 for rough Cu(111) and Cu(100), 1.4 to 1.6 for rough Rh(111), 1.6 to 2.4 for rough Mo(100), 0.8 to 0.9 for flat Cu(111), 1.2 to 1.3 for flat Rh(111), and 1.6 to 1.9 for flat Mo(100). On flat Cu(100) they gave a rise of 2 to 4%, where this model gives under 0.5%."], "members": [{"member": "Al5Mo(0001), ending in Al", "note": "Its values are averaged over the thermal window at 300 K, and aren't the Fermi level's alone. With one lifetime in place of one path, its drift_lost in r²SCAN is 0.40.", "r²SCAN": 0.43, "PBEsol": 0.419, "LAK": 0.432}, {"member": "Al5Mo(10-11), ending in Al that lies 0.32 Å above the next layer, of Al (cut 1)", "r²SCAN": 0.906, "PBEsol": 0.907, "LAK": 0.894}], "agreement": {"margin": 0.02, "all methods": {"on_each_member's_sign": {"agree": 2, "disagree": 0}, "on_each_pair's_order": {"agree": 1, "disagree": 0}}, "PBEsol against r²SCAN": {"on_each_member's_sign": {"agree": 2, "disagree": 0}, "on_each_pair's_order": {"agree": 1, "disagree": 0}, "mean_difference": -0.005, "mean_absolute_difference_as_percent_of_the_mean_size": 0.9, "mean_absolute_difference_in_changes_between_members_as_percent_of_their_mean_size": 2.5}, "LAK against r²SCAN": {"on_each_member's_sign": {"agree": 2, "disagree": 0}, "on_each_pair's_order": {"agree": 1, "disagree": 0}, "mean_difference": -0.005, "mean_absolute_difference_as_percent_of_the_mean_size": 1.0, "mean_absolute_difference_in_changes_between_members_as_percent_of_their_mean_size": 2.9}}}, {"quantity": "one face's added resistivity times the film's thickness, in µΩ cm nm", "methods_and_checks": ["Plane-wave PAW DFT in the DFT code gave the probabilities with which the face reflects each Bloch state at the Fermi level of a half-infinite crystal into each other one. Boltzmann's equation then gave what that costs a current along the face, with the crystal's own band velocities and one mean free path for all states. Nothing is fitted. Each face is flat, and was relaxed in r²SCAN in its smallest repeat. All methods share those structures. Faces and their endings were chosen by their geometry, and not by their energies. drift_lost is 0 for a face that keeps every electron's velocity along it, and 1 for a diffuse one, and it passes 1 where electrons are turned back. One minus it is the specularity that gives a thick film the same resistivity under Fuchs' boundary condition on this crystal's own Fermi surface. That isn't the one that the free-electron formula would fit, nor the share that keeps its wavevector. The added resistivity times the thickness is for one such face on a film that is much thicker than the mean free path, and doesn't depend on that path. Both are means over the current's directions in the face, unless one is named. A point defect's cross-section is the rise in drift_lost over the flat bare face's, times the area for each defect. The atoms are frozen. Left out are roughness on scales beyond the cell, any conduction by surface states or by a covering layer itself, collisions while an electron lingers at the face, and a thin film's own quantised bands. This method missed its lab check. The main method differed from 14 measured rises in resistivity of thin single-crystal films, of 6 elemental metals, by a factor of 1.8 on average (all too low), with a guessed roughness or cover and the other face diffuse. In the one magnet it was over fourfold too low. It differed from 12 measured effects of covering or roughening a face by a factor of 2.0 on average, and on differences between one metal's covers did hardly better than predicting none. Nearly all of those measurements are from one laboratory. No compound has a firm check. Earlier calculations of scattering at faces missed too. For adsorbates in eight small cells, a cutoff of 570 eV, a thicker slab and a denser self-consistent mesh each moved drift_lost by at most 1.5%, four times the summed k-points by at most 3% (but one bare face's by 7%), and a deeper and finer relaxation by at most 6%. Cells 1.5 times as wide moved it by at most 3% for four rough faces and by +13% for an oxidised one, and raised four lone adsorbates' cross-sections by 0 to 23%. A smearing of 0.2 eV can itself change a face's reflections. Quantum wave packets, in tight-binding models fitted to DFT, were run on wide unrelaxed films 4 to 10 nm thick, with a lifetime of 15 fs. Their rise over the bulk's resistivity was the following multiple of this model's for the same finite film: 1.07 to 1.4 for rough Cu(111) and Cu(100), 1.4 to 1.6 for rough Rh(111), 1.6 to 2.4 for rough Mo(100), 0.8 to 0.9 for flat Cu(111), 1.2 to 1.3 for flat Rh(111), and 1.6 to 1.9 for flat Mo(100). On flat Cu(100) they gave a rise of 2 to 4%, where this model gives under 0.5%."], "members": [{"member": "Al5Mo(0001), ending in Al", "note": "Its values are averaged over the thermal window at 300 K, and aren't the Fermi level's alone. With one lifetime in place of one path, its drift_lost in r²SCAN is 0.40.", "r²SCAN": 20.4, "PBEsol": 19.85, "LAK": 20.44}, {"member": "Al5Mo(10-11), ending in Al that lies 0.32 Å above the next layer, of Al (cut 1)", "r²SCAN": 36.99, "PBEsol": 36.98, "LAK": 36.78}], "agreement": {"margin": 0.3, "all methods": {"on_each_member's_sign": {"agree": 2, "disagree": 0}, "on_each_pair's_order": {"agree": 1, "disagree": 0}}, "PBEsol against r²SCAN": {"on_each_member's_sign": {"agree": 2, "disagree": 0}, "on_each_pair's_order": {"agree": 1, "disagree": 0}, "mean_difference": -0.28, "mean_absolute_difference_as_percent_of_the_mean_size": 1.0, "mean_absolute_difference_in_changes_between_members_as_percent_of_their_mean_size": 3.3}, "LAK against r²SCAN": {"on_each_member's_sign": {"agree": 2, "disagree": 0}, "on_each_pair's_order": {"agree": 1, "disagree": 0}, "mean_difference": -0.085, "mean_absolute_difference_as_percent_of_the_mean_size": 0.4, "mean_absolute_difference_in_changes_between_members_as_percent_of_their_mean_size": 1.5}}}]}